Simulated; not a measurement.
{"formula": "FeIr2Pt", "space_group": "I-4m2", "property": "Bader charges", "method": {"name": "r²SCAN, with Bader's analysis of the density", "program": "our DFT code", "known_error": "In our tests on over 100 crystals, our DFT code's and VASP's mean charges of an element differed by 0.01 e in the median, and by about 0.3 e at most, in perchlorates, where our DFT code's match a calculation with all the electrons."}, "notes": ["Sites are numbered by element in the order of the structure's list, and are given only where an element's atoms differ by 0.05 e or more.", "A Bader charge is not an oxidation state: in a salt it's usually smaller, and in an alloy it also counts how the atoms share the space.", "Our own script averages the atoms' charges, and gives any maximum of the density on a bond between two like atoms of a non-metal or metalloid to those atoms.", "Electrons between the atoms, as in an electride, count as an atom's unless the density has a maximum there.", "The values leave out spin–orbit coupling.", "The remaining notes are on the crystal's structure and ground state.", "r²SCAN puts the magnetic metals Cr, Fe and Co too low in energy beside many of their compounds, so one that has been made can seem unstable, most of all where that element is among its competing phases.", "r²SCAN can give a metal moments that are too large, or that the real one lacks, and can choose the wrong order."], "values": {"mean_charges_e": {"Fe": 0.91, "Ir": -0.24, "Pt": -0.44}, "charges_of_unlike_sites_e": {"Ir1": -0.2, "Ir2": -0.27}, "mean_basin_volumes_Å3": {"Fe": 9.2, "Ir": 15.6, "Pt": 15.8}}, "structure": {"cell": {"a": 3.837, "c": 7.642}, "sites": [["Fe", "2a", 0, 0, 0], ["Ir", "2b", 0, 0, 0.5], ["Ir", "2c", 0, 0.5, 0.25], ["Pt", "2d", 0, 0.5, 0.75]], "relaxed_in": "r²SCAN", "starting_structure": "a calculated one from the Alexandria database"}, "ground_state": {"method": "r²SCAN", "program": "our DFT code", "energy_above_hull_meV_per_atom": 73, "magnetic_order": "ferromagnetic"}, "run_times": {"this_property": ["Our DFT code, r²SCAN single point with Bader charges (4 atoms, 4,800 k-points, spin-polarised): 4.5 min on 4 vCPUs (Intel Xeon)."]}}